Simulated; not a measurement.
{"formula": "In(NH3)(NH2)F2", "space_group": "P2_1/c", "property": "dielectric response", "method": {"name": "r²SCAN perturbation theory for the field, and r²SCAN+rVV10 finite displacements for the vibrations, at 0 K", "program": "dft"}, "notes": ["Harmonic stretches of bonds to H lie several per cent above the real ones.", "Any group that turns in the real crystal, and would add to the static permittivity, is held here in one orientation.", "The indices and the reflectance, at normal incidence, hold well below the gap and above the vibrations, and the polarisability is by Clausius and Mossotti's relation. A single permittivity is a mean over directions, and the single index and the reflectance follow from the mean electronic permittivity. The principal indices are listed lowest first, and the birefringence is their spread.", "Tensors have x along a and y in the plane of a and b, and a Born tensor is that of the atom at its site's listed position, with a row for each direction of the field. An element's sites are numbered in the structure's order.", "The listed frequencies are harmonic, at Γ and transverse, with each degenerate set given once. Stability away from Γ wasn't calculated.", "The remaining notes are on the crystal's structure and ground state.", "The gap in r²SCAN+rVV10 is typically 20 to 30% too narrow, by our tests."], "values": {"static_permittivity": 5.81, "electronic_permittivity": 2.61, "ionic_permittivity": 3.2, "refractive_index": 1.62, "principal_refractive_indices": [1.591, 1.616, 1.639], "birefringence": 0.049, "reflectance_below_the_gap": 0.055, "electronic_polarisability_Å3_per_formula_unit": 7.3, "static_permittivity_tensor": [[5.88, 0, 1.02], [0, 5.81, 0], [1.02, 0, 5.74]], "electronic_permittivity_tensor": [[2.58, 0, 0.04], [0, 2.69, 0], [0.04, 0, 2.56]], "born_charges_e": [{"site": "In", "mean": 3.02, "tensor": [[3.01, 0, 0.23], [-0.14, 3.08, 0.1], [0.23, -0.17, 2.96]]}, {"site": "N1", "mean": -1.3, "tensor": [[-1.23, -0.19, -0.09], [-0.16, -1.5, -0.18], [-0.07, -0.21, -1.17]]}, {"site": "N2", "mean": -0.93, "tensor": [[-0.95, 0.18, 0.03], [0.09, -1.02, -0.01], [-0.01, 0, -0.81]]}, {"site": "H1", "mean": 0.32, "tensor": [[0.43, 0.15, -0.07], [0.14, 0.27, 0], [-0.16, -0.07, 0.27]]}, {"site": "H2", "mean": 0.31, "tensor": [[0.22, -0.03, -0.01], [-0.09, 0.51, -0.07], [0.06, -0.09, 0.19]]}, {"site": "H3", "mean": 0.36, "tensor": [[0.3, -0.05, -0.07], [-0.03, 0.33, 0.1], [0.01, 0.03, 0.45]]}, {"site": "H4", "mean": 0.41, "tensor": [[0.23, -0.03, 0.01], [0.1, 0.66, -0.24], [-0.04, -0.19, 0.32]]}, {"site": "H5", "mean": 0.38, "tensor": [[0.37, 0.16, 0.15], [0.05, 0.33, 0.1], [0.12, 0.12, 0.44]]}, {"site": "F1", "mean": -1.29, "tensor": [[-1.17, 0.12, 0.14], [0.24, -1.38, -0.14], [0.23, -0.11, -1.33]]}, {"site": "F2", "mean": -1.27, "tensor": [[-1.21, -0.15, -0.32], [-0.23, -1.27, 0.12], [-0.38, 0.07, -1.33]]}], "infrared_active_frequencies_cm-1": [83, 95, 99, 128, 138, 144, 151, 174, 178, 199, 205, 216, 224, 254, 257, 282, 288, 298, 300, 321, 325, 376, 407, 420, 420, 428, 434, 505, 537, 623, 650, 663, 672, 724, 733, 937, 942, 960, 970, 1289, 1311, 1567, 1570, 1610, 1632, 1676, 1683, 3342, 3344, 3353, 3359, 3424, 3425, 3442, 3448, 3499, 3504], "permittivity_that_each_adds": [0.0, 0.16, 0.01, 0.23, 0.06, 0.46, 0.04, 0.08, 0.13, 0.34, 0.0, 0.36, 0.03, 0.1, 0.01, 0.06, 0.14, 0.05, 0.04, 0.05, 0.14, 0.26, 0.0, 0.03, 0.06, 0.04, 0.0, 0.05, 0.02, 0.0, 0.06, 0.02, 0.03, 0.02, 0.0, 0.0, 0.01, 0.01, 0.01, 0.01, 0.01, 0.0, 0.0, 0.0, 0.0, 0.0, 0.0, 0.0, 0.0, 0.0, 0.0, 0.0, 0.0, 0.0, 0.01, 0.0, 0.01], "other_optical_frequencies_cm-1": [61, 69, 83, 110, 118, 126, 134, 157, 159, 163, 182, 185, 194, 206, 214, 217, 241, 250, 291, 297, 310, 314, 329, 337, 378, 389, 422, 429, 433, 434, 506, 538, 595, 638, 668, 672, 721, 726, 930, 934, 965, 966, 1291, 1315, 1597, 1600, 1618, 1633, 1684, 1686, 3338, 3341, 3366, 3367, 3425, 3425, 3429, 3429, 3499, 3508], "highest_polar_longitudinal_frequency_cm-1": 3515}, "structure": {"cell": {"a": 7.685, "b": 5.384, "c": 10.854, "beta": 128.69}, "sites": [["In", "4e", 0.2159, 0.0711, 0.3556], ["N", "4e", 0.0192, 0.1413, 0.858], ["N", "4e", 0.3587, 0.1737, 0.7765], ["H", "4e", 0.0604, 0.7175, 0.6029], ["H", "4e", 0.1219, 0.0071, 0.9385], ["H", "4e", 0.2662, 0.1343, 0.6594], ["H", "4e", 0.3954, 0.006, 0.8325], ["H", "4e", 0.4917, 0.754, 0.1843], ["F", "4e", 0.1848, 0.6546, 0.0005], ["F", "4e", 0.4753, 0.6916, 0.9145]], "relaxed_in": "r²SCAN+rVV10", "starting_structure": "a calculated one from the Materials Project"}, "ground_state": {"method": "r²SCAN+rVV10", "program": "dft", "energy_above_hull_meV_per_atom": 0, "magnetic_order": "none"}, "notes_on_the_results": {"notes": ["Light that passes straight through the layers has indices of 1.615 and 1.639, which differ by 0.024.", "For a field straight across the layers the static permittivity is 4.79. Of the 3.20 that the ions add to the mean permittivity, 0.46 comes from the vibration at 144 cm⁻¹ (kinetic energy 82% F), 0.36 from that at 216 cm⁻¹ (62% F and 23% H) and 0.34 from that at 199 cm⁻¹ (39% F, 25% N, 20% H and 16% In). The lowest vibration that adds 0.1 or more is at 95 cm⁻¹ (58% In, 28% F and 11% N), and adds 0.16. The polar vibrations' mean frequency, weighted by what each adds and taken over inverse squares, is 185 cm⁻¹.", "The lowest optical vibration's kinetic energy is 68% In, 16% F and 14% N, and the highest one's 92% H.", "The structure's symmetry forbids piezoelectricity."], "on_the_method": {"known_error": "In our tests against measurements, in r²SCAN, electronic permittivities of main-group and closed-shell compounds were typically 4% too high (65 crystals), and static ones under 20 were 4% off (85, mostly measured at room temperature), but no tested crystal was molecular or hydrogen-bonded."}}, "run_times": {"this_property": ["r²SCAN+rVV10 finite-difference Γ-point phonons with their ground state (40 atoms, 32 k-points): 4.8 min on 16 vCPUs (AMD EPYC).", "r²SCAN DFPT permittivity and Born charges with their ground state (40 atoms, 32 k-points, further k-points of its own for the field's response): 30 s on 16 vCPUs (AMD EPYC).", "Together these used 85 vCPU-minutes."]}}